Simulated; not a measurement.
{"formula": "Pd8GeAs2", "space_group": "C2/m", "property": "plasma frequency and Fermi velocity", "method": {"name": "r²SCAN", "program": "The DFT code and BoltzTraP2 26.3.1", "known_error": "In our tests on 28 metals, its plasma frequencies missed the measured ones by 13% in the median and were mostly too high, most of all in the magnets Fe and FeSn, at 1.7 and 2.6 times the measured."}, "notes": ["BoltzTraP2 interpolated the bands from 952 irreducible k-points. The sums over the Fermi surface are at 300 K, without spin–orbit coupling. The plasma frequency is Drude's, unscreened. All electrons are taken to have one mean free path λ, which isn't calculated. Correlations that make electrons heavier are left out."], "values": {"plasma_frequency_eV": 4.22, "rms_fermi_velocity_1e5_m_per_s": 5.39, "resistivity_times_mean_free_path_1e-16_ohm_m2": 15.7, "lowest_plasma_frequency_eV": 3.43, "highest_plasma_frequency_eV": 4.69, "resistivity_times_mean_free_path_along_best_axis_1e-16_ohm_m2": 13.9, "resistivity_times_mean_free_path_along_worst_axis_1e-16_ohm_m2": 21.1}, "structure": {"cell": {"a": 14.473, "b": 4.105, "c": 6.092, "beta": 111.61}, "sites": [["Pd", "4i", 0.0895, 0, 0.4525], ["Pd", "4i", 0.1726, 0, 0.9615], ["Pd", "4i", 0.3063, 0, 0.6988], ["Pd", "4i", 0.4689, 0, 0.1994], ["Ge", "2a", 0, 0, 0], ["As", "4i", 0.3238, 0, 0.3173]], "relaxed_in": "r²SCAN", "starting_structure": "a calculated one from the Alexandria database"}, "ground_state": {"method": "r²SCAN", "program": "dft", "energy_above_hull_meV_per_atom": 12, "magnetic_order": "none"}, "notes_on_the_results": {"notes": ["The plasma frequency is 4.69 eV along b, 4.43 at 4° from c and 3.43 at 4° from the normal to the bc plane, with a root mean square of 4.22. On their own k-mesh, these sums have 0.36 states per eV and atom at the Fermi level.", "The resistivity times λ is 13.9 × 10⁻¹⁶ Ω m² along b, 14.1 along c and 21.1 normal to the bc plane, with a harmonic mean of 15.7."]}, "run_times": {"this_property": ["r²SCAN single point with band energies, 5 runs (11 atoms, 300 k-points): from 15 s (bands at 128 k-points) to 33 s (bands at 952 k-points) on 16 vCPUs (AMD EPYC), summing to 2.0 min.", "BoltzTraP2, band interpolation and Boltzmann transport, 3 runs (11 atoms, 5 bands): from 4 s (128 irreducible k-points) to 9 s (952 irreducible k-points) on 4 vCPUs (AMD EPYC), summing to 18 s.", "Together these used 34 vCPU-minutes."]}}